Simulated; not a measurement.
{"formula": "BaRh2GaGe", "space_group": "I4mm", "property": "plasma frequency and Fermi velocity", "method": {"name": "r²SCAN", "program": "The DFT code and BoltzTraP2 26.3.1", "known_error": "In our tests on 28 metals, its plasma frequencies missed the measured ones by 13% in the median and were mostly too high, most of all in the magnets Fe and FeSn, at 1.7 and 2.6 times the measured."}, "notes": ["BoltzTraP2 interpolated the bands from 180 irreducible k-points. The sums over the Fermi surface are at 300 K, without spin–orbit coupling. The plasma frequency is Drude's, unscreened. All electrons are taken to have one mean free path λ, which isn't calculated. Correlations that make electrons heavier are left out."], "structure": {"cell": {"a": 4.294, "c": 11.458}, "sites": [["Ba", "2a", 0, 0, 0], ["Rh", "4b", 0, 0.5, 0.2462], ["Ga", "2a", 0, 0, 0.3505], ["Ge", "2a", 0, 0, 0.6475]], "relaxed_in": "r²SCAN", "starting_structure": "a calculated one from the Open Quantum Materials Database"}, "values": {"plasma_frequency_eV": 3.75, "rms_fermi_velocity_1e5_m_per_s": 5.71, "resistivity_times_mean_free_path_1e-16_ohm_m2": 20.8, "lowest_plasma_frequency_eV": 3.11, "highest_plasma_frequency_eV": 4.78, "resistivity_times_mean_free_path_along_best_axis_1e-16_ohm_m2": 13.1, "resistivity_times_mean_free_path_along_worst_axis_1e-16_ohm_m2": 29.7}, "ground_state": {"method": "r²SCAN", "program": "dft", "energy_above_hull_meV_per_atom": 10, "magnetic_order": "none"}, "notes_on_the_results": {"notes": ["The plasma frequency is 3.11 eV in the ab plane and 4.78 along c, with a root mean square of 3.75. On their own k-mesh, these sums have 0.35 states per eV and atom at the Fermi level.", "The resistivity times λ is 29.7 × 10⁻¹⁶ Ω m² in the ab plane and 13.1 along c, with a harmonic mean of 20.8."]}, "run_times": {"this_property": ["r²SCAN single point with band energies, 3 runs (5 atoms, 400 k-points): from 14 s (bands at 87 k-points) to 32 s (bands at 320 k-points) on 4 vCPUs (AMD EPYC), summing to 69 s.", "BoltzTraP2, band interpolation and Boltzmann transport, 2 runs (5 atoms, 4 bands): 6 s (87 irreducible k-points) and 6 s (180 irreducible k-points) on 4 vCPUs (AMD EPYC).", "Together these used 5.4 vCPU-minutes."]}}